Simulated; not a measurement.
{"formula": "Pu(IO3)4", "space_group": "P4_2/n", "property": "lattice thermal conductivity", "of": {"temperature_K": 600}, "method": {"name": "the phonons' Boltzmann equation by relaxation times, with three-phonon and isotope scattering but none by spins, and wave-like tunnelling between branches, on forces from r²SCAN+rVV10", "program": "The DFT code and phono3py 4.13, with our own scripts for the force constants", "known_error": "In our tests near 300 K, some in PBEsol, crystals that were too anharmonic for this method or had imaginary modes came out at 0.3 to 4 times the measured value."}, "notes": ["The forces are those of the ferromagnetic state that was calculated, at 0 K. Heat that the spins carry is left out, and so is their scattering of phonons. That scattering would lower the lattice's part, above all where the spins are disordered. In our test at 300 K, MnF₂, MnO and MnTe, and NiO and Fe₂O₃ with a U, came out at 0.7 to 1.4 times their measured conductivities, but Cr₂O₃ at 3.4 times.", "Pu is taken as one isotope, and the defects that radioactive decay leaves in a real crystal, which lower its conductivity, are left out.", "Wavevectors q are in the reciprocal axes of the conventional cell.", "The vibrations are calculated without spin–orbit coupling, which can shift them with such heavy atoms.", "We haven't tested the vibrations of any compound of Np, Pu, Am or Cm against measurement.", "The remaining notes are on the crystal's structure and ground state.", "A partly filled 5f shell has several states in r²SCAN, and a calculation can end in one that is up to 0.1 eV per atom above the lowest, with another gap and another ranking of the magnetic orders.", "r²SCAN puts the filled 5f levels of plutonium too high and the empty ones too low, so the real gap may be much wider than r²SCAN's, as it was by 1.5 to 2 eV in our tests of three dioxides.", "r²SCAN+rVV10 can choose the wrong magnetic order, or give one to a crystal that really has none."], "caution": "Some of these results are doubtful; see the notes after them.", "values": {"conductivity_W_per_m_K": null}, "structure": {"origin_choice": 2, "cell": {"a": 9.728, "c": 5.311}, "sites": [["Pu", "2a", 0.25, 0.25, 0.25], ["I", "8g", 0.0285, 0.7494, 0.2206], ["O", "8g", 0.0581, 0.3353, 0.0415], ["O", "8g", 0.0918, 0.3266, 0.5503], ["O", "8g", 0.1256, 0.8355, 0.7536]], "relaxed_in": "r²SCAN+rVV10", "starting_structure": "a measured one from the Crystallography Open Database"}, "ground_state": {"method": "r²SCAN+rVV10", "program": "dft", "energy_above_hull_meV_per_atom": 0, "magnetic_order": "ferromagnetic", "kind_of_order_is_decided_in_this_method": false}, "notes_on_the_results": {"notes": ["The conductivity isn't settled, since the fitted force constants give imaginary phonons, among them one of 7i cm⁻¹ at q = (5/12, 1/4, 0) (in the Brillouin zone of P4_2/n), moving the atoms mostly along c, with 53% of its kinetic energy on I, 27% on Pu and 20% on O, which may be the fit's error or a real instability.", "With the imaginary modes simply left out, phono3py gives 0.75 W/(m K) at 600 K, as a mean over directions, with principal values from 0.66 to 0.92. That is by relaxation times and tunnelling, and without four-phonon scattering. It may be far off, and counts as no value. In our test in DFT, five real crystals with modes of up to 110i cm⁻¹ came out at 0.3 to 1.9 times their measured conductivities.", "Its harmonic spectrum, by frozen waves, isn't settled, since shifts of the atoms by about 0.003 Å changed the energy or the moments by more than harmonic forces allow. So its stability isn't known, and the same may have spoilt the numbers here.", "The remaining notes are on the crystal's structure and ground state.", "The ground state's moments on plutonium are the spins alone, without the orbital moments that spin–orbit coupling brings. The real moments on plutonium, and their order, may be quite different, or they may vanish.", "The magnetic order is undecided, since the lowest states are too close to rank with confidence."]}, "run_times": {"this_property": ["Drawing of randomly displaced supercells: 3 s on 4 vCPUs (AMD EPYC).", "r²SCAN+rVV10 single point, with its SCF unconverged, 9 runs (spin-polarised): from 25 min (102 atoms, 2×2×2 k-mesh) to 4.7 h (170 atoms, 9 k-points) on 16 vCPUs (AMD EPYC), summing to 14 h.", "r²SCAN+rVV10 single point, 10 runs (spin-polarised): from 22 min (136 atoms, 4 k-points) to 2.9 h (170 atoms, 9 k-points) on 32 vCPUs, summing to 15 h.", "r²SCAN+rVV10 single point, 37 runs (spin-polarised): from 14 min (102 atoms, 2×2×2 k-mesh) to 3.5 h (170 atoms, 9 k-points) on 16 vCPUs (AMD EPYC), summing to 27 h.", "r²SCAN+rVV10 single point, out of memory (170 atoms, 4 k-points, spin-polarised): 2 s on 32 vCPUs (AMD EPYC).", "PBEsol+U single point, 2 runs (34 atoms, 24 k-points, spin-polarised): 59 to 77 s each on 4 vCPUs (AMD EPYC).", "PBEsol+U search for the lowest filling of the orbitals (34 atoms, 8 k-points, spin-polarised, light settings): 4.0 min on 4 vCPUs (AMD EPYC).", "PBEsol+U relaxation, 2 runs (34 atoms, spin-polarised): 49 s (72 k-points, 2 steps) and 2.9 min (24 k-points, 12 steps) on 16 vCPUs (AMD EPYC).", "PBEsol+U single point with band energies, 2 runs (34 atoms, 72 k-points, spin-polarised): 47 s (bands at 6 k-points) and 70 s (bands at 42 k-points) on 16 vCPUs (AMD EPYC).", "PBEsol+U DFPT permittivity and Born charges with their ground state (34 atoms, 45 k-points, 96-point k-mesh for the field's response in a reduced basis, spin-polarised): 7.7 min on 32 vCPUs (AMD EPYC).", "phono3py, harmonic phonons, after a fit of force constants to given forces (34 atoms, 175 q-points): 85 s on 16 vCPUs (AMD EPYC).", "phono3py, phonon Boltzmann transport by relaxation times with three-phonon scattering, after a fit of force constants to given forces (34 atoms, 175 q-points): 3.4 min on 16 vCPUs (AMD EPYC).", "Together these used 1150 vCPU-hours."]}}